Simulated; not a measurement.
{"formula": "SrAg2AuBr8", "space_group": "P2/m", "property": "magnetic ground state among collinear orders", "method": {"name": "r²SCAN+rVV10", "program": "dft", "known_error": "On oxides and halides that come out as metals without a U in our tests, it told rightly whether a magnet has a net moment or is an antiferromagnet in 25 of 44, and gave moments to 32 of 38 that have no magnetic order. Its competing phases and elements may have used any of our builds. Put on one zero, their energies agreed within 0.13 meV per atom in nine of ten, but about one magnetic run in fifty ended in another state."}, "notes": ["The moments are spins alone, and a site's is that within a sphere whose radius is about 0.4 of its atom's shortest bond.", "A label such as Br1 counts that element's sites, in the structure's order.", "The values with spin–orbit coupling rest on a further run, with no atom moved and the spins started along c. All the others leave it out.", "Without a U, r²SCAN+rVV10 can turn an insulating oxide or halide with moments into a metal.", "r²SCAN+rVV10 can give a metal moments that are too large, or that the real one lacks, and can choose the wrong order."], "caution": "Some of these results are doubtful; see the notes after them.", "structure": {"cell": {"a": 6.293, "b": 8.105, "c": 7.234, "beta": 89.58}, "sites": [["Ag", "2i", 0, 0.2616, 0], ["Sr", "1g", 0.5, 0, 0.5], ["Au", "1h", 0.5, 0.5, 0.5], ["Br", "2m", 0.1913, 0, 0.173], ["Br", "2n", 0.2382, 0.5, 0.1384], ["Br", "4o", 0.2588, 0.2919, 0.6441]], "relaxed_in": "r²SCAN+rVV10", "starting_structure": "a calculated one from the Alexandria database"}, "values": {"magnetic_order": "ferromagnetic", "kind_of_order_is_decided_in_this_method": false, "net_moment_μB_per_formula_unit": 1.0, "magnetisation_T": 0.032, "site_moments_μB": {"Ag": 0.15, "Au": 0.03, "Br1": 0.08, "Br2": 0.18}, "spin_polarisation_at_fermi_level_percent": -55, "whole_band_gap_of_the_insulating_spin_eV": 0.17, "with_spin_orbit": {"sizes_of_spin_moments_μB": {"Ag": 0.15, "Br": {"from": 0.01, "to": 0.18}}, "net_spin_moment_μB_per_formula_unit": 0.99}, "without_it_on_the_same_k_points": {"sizes_of_spin_moments_μB": {"Ag": 0.15, "Br": {"from": 0.0, "to": 0.18}}, "net_spin_moment_μB_per_formula_unit": 1.0}, "list_of_orders": [{"order": "parallel spins", "energy_meV_per_magnetic_atom": 0}, {"order": "spins opposed in all of the Br2–Br2 pairs at 3.84 Å and all at 6.01 Å (0.1 μB on Ag)", "energy_meV_per_magnetic_atom": 1.1}, {"order": "spins opposed in none of the Br2–Br2 pairs at 3.84 Å and all at 6.01 Å (0.1 μB on Ag)", "energy_meV_per_magnetic_atom": 1.5}, {"order": "spins opposed in all of the Br2–Br2 pairs at 3.84 Å and none at 6.01 Å (0.1 μB on Ag)", "energy_meV_per_magnetic_atom": 1.6}]}, "ground_state": {"method": "r²SCAN+rVV10", "program": "dft", "energy_above_hull_meV_per_atom": 91}, "notes_on_the_results": {"notes": ["By their coarse meshes of k-points, the list's energies can be several meV off.", "The polarisation is averaged over about 0.1 eV, and is negative since it favours the minority spin.", "The crystal's strongest bonds, judged by their lengths, formed layers before its relaxation, and now form a three-dimensional network.", "The magnetic order is undecided, since the lowest states are too close to rank with confidence. One of them has opposed spins and no net moment, and the values are for another.", "This is the lowest state found from 17 collinear starts. The list's distances and energies, per Ag, are from rougher runs with fewer k-points, on the structure relaxed from parallel spins. With the full k-points, and relaxed only where that promised a gain, the best other state lies 0.4 meV per Ag higher. The list leaves out the state without moments, which lies at +17.9.", "It is a half-metal, with its gap in the majority spin. The polarisation's average reaches an edge of that gap, so the polarisation isn't a half-metal's 100% in the other spin, and the crystal may only be near one."]}}